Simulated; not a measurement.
{"material": "amorphous SiO₂/largely crystalline HfO₂ with an oxide layer of 75% Ag and 25% Ti", "family": "dipole layers between amorphous silica and largely crystalline hafnia", "design": {"dopant": "Ag", "codopant": "Ti", "share": 25}, "added_cations_1e14_per_cm2": {"Ag": 5.44, "Ti": 1.81}, "method": "Learned potentials made this structure. NEP89 quenched the two films, and PET-MAD relaxed them, and then, with every mass set to 25 u, melted the middle of the stack at 5000 K, held it at 3200 K for 4.5 ps, cooled it to 1400 K in 9 ps and then to 100 K, and relaxed it. r²SCAN at 500 eV (PAW, Γ point, dipole correction) then relaxed it for up to 12 steps, towards 0.12 eV/Å. Atoms tagged 0 stayed where the potentials put them, and those tagged 2 moved as one body. The undoped stacks' and crystalline oxides' values were calculated beforehand in the DFT code, with the same PAW files. A threshold shift is the vacuum step of a blank, which is the same stack with a layer of HfO₂, less this stack's.", "check_against_measurements": "This method missed its check: for six elements, differences between mean shifts were 0.32 V off, where 0.25 was allowed and predicting no change gives 0.44. That supports a large change's direction, and not its size. The other quantities are unchecked. No measured shift was compared for Ag. Measured with Ti alone, in other stacks: about +0.25 V for 1 nm of its oxide (Maeng et al., Applied Physics Letters 96, 082905, 2010).", "limits": "There is no silicon channel, gate metal or fixed charge, and the layer was put at the interface by hand. The potentials have no explicit long-range electrostatics. PET-MAD's energies favour large dipoles more than r²SCAN's do, so it probably exaggerates differences between layers. The slab's free faces can set its gap. The melt's height is fixed by an assumed volume for each oxide, which the added thickness mostly repeats.", "note": "This is one small glass. Its step scatters from glass to glass by 0.6 to 1.2 V, depending on the layer, so only the mean of many is a prediction. A state's shares are as the DFT code divides it among the atoms, and another division would give other shares.", "zero_of_the_shifts": "The blank only adds HfO₂ to HfO₂, which should shift nothing, yet its vacuum step lies 0.26 ± 0.05 V from that of the stack with no layer, for an unknown cause. So the zero of these shifts is unsure by about that much, and those from the blank were mostly more negative than the measured ones.", "threshold_shift_of_all_cells_V": {"mean": -0.882, "standard_error": 0.079, "cells": 122, "mean_from_the_stack_with_no_layer": -0.603}, "r2SCAN": {"vacuum_step_hafnia_less_silica_eV": -0.738, "slab_gap_eV": 2.126, "highest_filled_state_shares": {"O": 0.43, "Si": 0.03, "Hf": 0.0, "Ti": 0.0, "Ag": 0.53}, "lowest_empty_state_shares": {"O": 0.25, "Si": 0.01, "Hf": 0.08, "Ti": 0.59, "Ag": 0.07}, "threshold_shift_V": -0.939, "largest_force_left_eV_per_angstrom": 0.083, "dopants": {"Ag": {"effective_coordination_number": 3.49, "oxygen_bond_angstrom": 2.337, "share_of_its_oxygens_on_Si": 0.62, "share_of_its_oxygens_on_Hf": 0.67}, "Ti": {"effective_coordination_number": 3.94, "oxygen_bond_angstrom": 1.839, "share_of_its_oxygens_on_Si": 0.25, "share_of_its_oxygens_on_Hf": 0.75}}, "Si_O_Si_bridges": 41, "oxygens_on_one_Si": 14, "O_O_bonds": 0}, "structure_from_the_learned_potentials": {"cell_angstrom": [10.5, 10.5, 28.0], "elements": "O O O O Si O O Si Si Si O O Si O O O O Si Si O O O O O Si Si O Si O O O O O Si Si Si O Si Si Si Si O O O O O O Si O O O O O O O O O O Si Si Si O O Si O O Si O O O Si O O O Hf O O Hf O O O Hf O O Hf O Hf Hf O O O O Hf Hf Hf O O O Hf Hf O O O O O O O Hf Hf Hf Hf O O Hf Hf O O O O Hf O O Hf Hf O Hf O Hf O O O Hf O O O O O O Hf O O O O O Ti Ag Ag Ag O O O Ag Ag O O Ti Ag O O", "tags": "010010111110011101101110100110101000000001110010011010100001000001101110212112121222212221121112211222222211111112221111121121121212121222221211111111111111111", "positions_angstrom": [[6.782, 2.084, 7.256], [8.011, 7.35, 17.076], [2.41, 1.189, 8.054], [6.141, 0.869, 5.017], [9.282, 4.829, 15.205], [6.708, 7.78, 6.285], [6.135, 7.218, 11.731], [10.398, 0.842, 11.323], [10.185, 5.523, 9.533], [6.938, 8.619, 11.664], [2.876, 5.693, 14.434], [4.824, 8.987, 5.138], [7.979, 6.825, 6.703], [3.069, 2.936, 12.645], [4.627, 6.184, 9.762], [0.541, 4.785, 10.617], [10.348, 5.186, 7.938], [2.506, 0.382, 9.502], [8.727, 7.35, 9.591], [9.706, 1.882, 7.659], [1.369, 0.818, 10.591], [7.907, 8.69, 12.975], [10.374, 7.236, 9.831], [5.014, 4.557, 7.454], [5.346, 0.787, 10.903], [10.426, 5.354, 6.323], [1.465, 5.712, 5.871], [3.736, 6.97, 13.944], [2.186, 9.331, 9.082], [2.702, 5.34, 8.149], [8.555, 5.734, 9.875], [10.083, 3.88, 5.766], [10.191, 2.156, 12.19], [9.359, 0.531, 8.493], [7.016, 2.098, 5.644], [4.957, 0.007, 5.745], [5.346, 5.989, 5.195], [6.513, 0.741, 8.113], [1.21, 9.049, 7.777], [5.143, 7.518, 5.805], [9.977, 2.309, 6.112], [7.932, 8.477, 10.39], [10.206, 9.962, 12.256], [3.538, 8.422, 14.62], [9.336, 6.486, 5.828], [7.905, 10.429, 8.132], [3.864, 0.435, 10.355], [2.366, 6.455, 7.022], [0.948, 1.643, 5.778], [5.987, 9.922, 11.566], [6.201, 1.171, 9.612], [7.331, 5.355, 6.892], [8.532, 0.663, 13.834], [8.602, 1.874, 5.304], [4.04, 3.606, 9.673], [1.222, 7.476, 7.567], [6.362, 3.542, 5.243], [3.753, 7.246, 6.668], [2.174, 0.802, 6.458], [4.897, 6.232, 11.357], [5.979, 4.816, 6.173], [10.334, 9.829, 8.052], [5.356, 10.391, 7.342], [4.13, 4.898, 8.77], [1.809, 9.721, 6.429], [5.102, 4.752, 11.958], [4.668, 3.326, 12.576], [3.577, 0.885, 5.637], [9.367, 0.793, 10.077], [5.431, 2.017, 11.955], [9.094, 9.714, 13.483], [8.545, 7.534, 8.023], [7.569, 5.52, 21.157], [9.194, 1.957, 16.141], [2.317, 6.639, 21.454], [9.914, 9.328, 17.726], [6.359, 5.408, 16.466], [9.319, 1.388, 21.455], [0.503, 6.979, 16.87], [7.566, 8.046, 20.965], [9.278, 6.123, 19.232], [4.067, 4.056, 22.554], [4.059, 2.799, 20.97], [5.817, 8.012, 22.916], [2.316, 1.39, 21.455], [6.293, 8.758, 15.312], [5.819, 6.638, 21.448], [4.066, 9.305, 22.552], [2.32, 5.205, 22.983], [2.412, 1.318, 19.384], [6.228, 0.783, 16.465], [0.564, 8.046, 20.967], [6.064, 2.19, 17.81], [4.813, 9.934, 15.85], [0.598, 5.808, 18.466], [5.82, 5.204, 22.977], [0.565, 2.796, 20.972], [5.65, 1.02, 19.315], [4.331, 4.749, 15.691], [5.818, 1.388, 21.453], [9.318, 2.76, 22.925], [2.315, 8.012, 22.923], [5.817, 10.452, 22.98], [2.318, 10.454, 22.981], [4.067, 0.273, 21.161], [7.567, 2.796, 20.969], [5.888, 6.388, 19.164], [0.628, 0.012, 18.844], [7.544, 5.548, 18.187], [2.566, 2.528, 17.649], [3.878, 10.335, 19.012], [9.823, 8.99, 14.768], [7.6, 3.442, 18.238], [0.567, 9.301, 22.552], [7.568, 9.3, 22.55], [9.318, 10.451, 22.982], [1.151, 1.381, 14.363], [0.889, 1.381, 17.402], [4.663, 8.869, 17.779], [9.769, 2.306, 14.187], [9.281, 4.762, 16.891], [7.568, 0.271, 21.163], [4.075, 7.094, 18.584], [6.949, 6.941, 15.259], [9.316, 8.009, 22.92], [9.676, 2.718, 17.776], [2.277, 6.468, 19.316], [7.569, 4.054, 22.55], [1.02, 3.877, 18.134], [9.316, 5.203, 22.979], [8.866, 6.372, 14.829], [0.568, 4.053, 22.556], [2.218, 9.264, 18.933], [5.816, 2.764, 22.921], [0.183, 4.188, 14.684], [0.568, 0.27, 21.162], [0.569, 5.518, 21.163], [2.316, 2.763, 22.927], [9.319, 6.637, 21.45], [4.059, 8.048, 20.967], [4.547, 3.429, 17.501], [4.066, 5.522, 21.162], [3.942, 0.663, 14.496], [9.487, 1.281, 19.245], [9.668, 8.07, 16.435], [2.018, 3.225, 10.269], [1.755, 7.374, 11.056], [1.216, 4.999, 12.771], [3.656, 6.975, 12.24], [3.719, 0.798, 17.261], [2.768, 3.224, 15.742], [8.128, 9.228, 19.149], [6.724, 1.954, 14.588], [5.217, 6.35, 14.366], [4.989, 3.422, 14.188], [2.804, 2.041, 14.285], [1.641, 9.514, 14.257], [3.707, 6.109, 17.021], [8.276, 3.796, 14.438]]}, "structure_after_r2SCAN": {"cell_angstrom": [10.5, 10.5, 28.0], "elements": "O O O O Si O O Si Si Si O O Si O O O O Si Si O O O O O Si Si O Si O O O O O Si Si Si O Si Si Si Si O O O O O O Si O O O O O O O O O O Si Si Si O O Si O O Si O O O Si O O O Hf O O Hf O O O Hf O O Hf O Hf Hf O O O O Hf Hf Hf O O O Hf Hf O O O O O O O Hf Hf Hf Hf O O Hf Hf O O O O Hf O O Hf Hf O Hf O Hf O O O Hf O O O O O O Hf O O O O O Ti Ag Ag Ag O O O Ag Ag O O Ti Ag O O", "tags": "010010111110011101101110100110101000000001110010011010100001000001101110212112121222212221121112211222222211111112221111121121121212121222221211111111111111111", "positions_angstrom": [[6.782, 2.084, 7.256], [7.831, 7.33, 16.922], [2.41, 1.189, 8.054], [6.141, 0.869, 5.017], [9.212, 4.869, 15.074], [6.708, 7.78, 6.285], [6.136, 7.232, 11.693], [10.394, 0.855, 11.283], [10.123, 5.503, 9.53], [6.923, 8.639, 11.624], [2.745, 5.711, 14.25], [4.824, 8.987, 5.138], [7.979, 6.825, 6.703], [3.016, 2.976, 12.474], [4.653, 6.209, 9.694], [0.44, 4.724, 10.607], [10.348, 5.186, 7.938], [2.501, 0.38, 9.495], [8.701, 7.354, 9.589], [9.706, 1.882, 7.659], [1.362, 0.82, 10.564], [7.903, 8.694, 12.917], [10.34, 7.211, 9.841], [5.014, 4.557, 7.454], [5.332, 0.792, 10.884], [10.426, 5.354, 6.323], [1.465, 5.712, 5.871], [3.637, 6.982, 13.813], [2.191, 9.326, 9.076], [2.702, 5.34, 8.149], [8.496, 5.744, 9.858], [10.083, 3.88, 5.766], [10.17, 2.204, 12.085], [9.359, 0.531, 8.493], [7.016, 2.098, 5.644], [4.957, 0.007, 5.745], [5.346, 5.989, 5.195], [6.513, 0.741, 8.113], [1.21, 9.049, 7.777], [5.143, 7.518, 5.805], [9.977, 2.309, 6.112], [7.908, 8.507, 10.346], [10.206, 9.977, 12.203], [3.446, 8.437, 14.484], [9.336, 6.486, 5.828], [7.905, 10.429, 8.132], [3.854, 0.424, 10.348], [2.366, 6.455, 7.022], [0.948, 1.643, 5.778], [5.966, 9.935, 11.552], [6.192, 1.175, 9.602], [7.331, 5.355, 6.892], [8.476, 0.705, 13.672], [8.602, 1.874, 5.304], [4.028, 3.617, 9.686], [1.222, 7.476, 7.567], [6.362, 3.542, 5.243], [3.753, 7.246, 6.668], [2.174, 0.802, 6.458], [4.896, 6.264, 11.29], [5.979, 4.816, 6.173], [10.334, 9.829, 8.052], [5.356, 10.391, 7.342], [4.13, 4.898, 8.77], [1.809, 9.721, 6.429], [5.106, 4.788, 11.885], [4.616, 3.357, 12.448], [3.577, 0.885, 5.637], [9.341, 0.795, 10.064], [5.417, 2.041, 11.903], [9.062, 9.754, 13.395], [8.545, 7.534, 8.023], [7.376, 5.421, 20.9], [9.044, 1.986, 15.957], [2.124, 6.54, 21.197], [9.727, 9.222, 17.603], [6.235, 5.366, 16.286], [9.126, 1.289, 21.198], [0.384, 6.939, 16.677], [7.374, 7.948, 20.708], [9.102, 6.096, 19.026], [3.874, 3.957, 22.297], [3.866, 2.7, 20.714], [5.624, 7.913, 22.66], [2.124, 1.292, 21.198], [6.196, 8.745, 15.124], [5.626, 6.539, 21.192], [3.873, 9.206, 22.295], [2.127, 5.106, 22.727], [2.236, 1.242, 19.137], [6.104, 0.8, 16.259], [0.371, 7.947, 20.711], [5.923, 2.191, 17.609], [4.712, 9.931, 15.635], [0.403, 5.741, 18.25], [5.627, 5.105, 22.721], [0.372, 2.698, 20.716], [5.498, 0.964, 19.063], [4.21, 4.74, 15.561], [5.625, 1.29, 21.197], [9.125, 2.662, 22.669], [2.122, 7.914, 22.666], [5.624, 10.354, 22.724], [2.125, 10.356, 22.725], [3.874, 0.175, 20.905], [7.374, 2.697, 20.713], [5.662, 6.366, 18.939], [0.464, -0.075, 18.615], [7.351, 5.534, 18.034], [2.38, 2.486, 17.42], [3.72, 10.318, 18.742], [9.765, 9.05, 14.696], [7.457, 3.424, 18.049], [0.374, 9.202, 22.296], [7.375, 9.202, 22.294], [9.125, 10.352, 22.725], [1.071, 1.398, 14.229], [0.723, 1.307, 17.183], [4.569, 8.875, 17.551], [9.711, 2.363, 14.044], [9.164, 4.768, 16.749], [7.375, 0.172, 20.907], [3.854, 7.139, 18.379], [6.841, 6.929, 15.098], [9.124, 7.911, 22.663], [9.518, 2.675, 17.619], [2.091, 6.381, 19.073], [7.376, 3.956, 22.294], [0.855, 3.809, 17.943], [9.123, 5.105, 22.723], [8.808, 6.429, 14.722], [0.375, 3.954, 22.3], [2.097, 9.174, 18.639], [5.623, 2.665, 22.665], [0.121, 4.22, 14.594], [0.375, 0.171, 20.906], [0.376, 5.42, 20.907], [2.123, 2.664, 22.67], [9.126, 6.538, 21.194], [3.866, 7.95, 20.711], [4.382, 3.406, 17.342], [3.874, 5.423, 20.906], [3.87, 0.668, 14.266], [9.303, 1.18, 19.007], [9.529, 8.008, 16.271], [1.963, 3.239, 10.153], [1.732, 7.426, 10.984], [1.225, 5.05, 12.655], [3.639, 7.02, 12.115], [3.547, 0.771, 16.995], [2.648, 3.223, 15.55], [7.655, 9.286, 18.791], [6.707, 2.051, 14.467], [5.094, 6.348, 14.245], [4.895, 3.442, 14.066], [2.729, 2.046, 14.092], [1.53, 9.528, 14.33], [3.571, 6.147, 16.805], [8.216, 3.879, 14.242]]}, "run_times": ["melt and quench of 2 cells with the learned potential PET-MAD, 64 runs (159 atoms): 2,038 to 5,096 s each on 4 vCPUs (AMD EPYC, Intel Xeon).", "r²SCAN relaxation, 122 runs (159 atoms): 91 to 1,051 s each on 16 vCPUs (AMD EPYC, Intel Xeon).", "HSE06 single point, 4 runs (159 atoms): 439 to 852 s each on 16 vCPUs (AMD EPYC, Intel Xeon)."]}